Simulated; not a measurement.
{"property": "capture of carriers at a defect's level", "host": "crystalline InGaZnO₄, with Ga and Zn ordered in rows", "formula": "InGaZnO4", "space_group": "P2/m", "defect": "Ga on a site of Zn next to a vacancy of Zn", "symbol": "Ga_Zn–v_Zn", "level": "(0/-1)", "series": ["Capture at the levels of Ga_Zn–v_Zn in crystalline InGaZnO₄, with Ga and Zn ordered in rows", "Capture at the (0/-1) level of Ga_Zn in crystalline InGaZnO₄, with Ga and Zn ordered in rows, alone and with a neighbouring defect", "Capture at the (0/-1) level of v_Zn in crystalline InGaZnO₄, with Ga and Zn ordered in rows, alone and with a neighbouring defect"], "method": "Every value is calculated by DFT, and not measured, in our plane-wave PAW DFT code. Each is under its method's name: the screened hybrid HSE06; DD-r²SCAN, which is r²SCAN with a share of 1/ε∞ = 0.247 of unscreened exact exchange; the middle-range hybrid HISS; or plain r²SCAN, whose gap is too narrow. The cell has 168 sites, on r²SCAN's lattice, with one mean-value k-point and smooth cutoffs centred on 510 eV (HSE06 and HISS) and 540 eV (DD-r²SCAN and r²SCAN). Each charge's start came from a search of many sites, shapes and spins in r²SCAN and HSE06, on an earlier build. HSE06 relaxed those starts. To find two states that a downhill path joins, one charge's structure is then given the other charge and relaxed. Each method relaxed both states at those spins, and followed each along the line through the minima, with closed shells kept unpolarised. Lower electronic states were searched for at both minima's structures, and not at the other points. The points take a looser SCF tolerance than the default, which moved a test's energy by under 0.2 meV. Where the carrier leaves its orbital on the defect, the difference of the two curves is extended as a straight line. Levels have Kumagai and Oba's correction (Phys. Rev. B 89, 195205), and count from that method's own band edges. The ions beyond the cell are added, as a second vibration that a point charge displaces, to the relaxation energies, Huang–Rhys factors, light, barriers and cross-sections. Cross-sections follow Alkauskas, Yan and Van de Walle (Phys. Rev. B 90, 075202), on each method's anharmonic curves. All take HSE06's electron–phonon coupling with the bands within 26 meV of the edge, uncorrected for the cell's charge, and a point charge's Sommerfeld factor at HSE06's harmonic mean mass. That analysis is by our own code. There is no spin–orbit coupling, dispersion term, vibrational entropy or narrowing of the gap by vibrations.", "lab_check": {"result": "This kind missed most of the marks that were set before it was compared with measurements. Only its levels passed. The figures are HSE06's, mostly for Si, Ge and GaN, and no gate oxide or silicon nitride was checked.", "levels": "Passed in HSE06 and DD-r²SCAN, and missed in the other two. 55 of 57 were found, and missed by 0.13 eV on average (10% of the gap), and by up to 0.67. DD-r²SCAN's missed by 0.13, HISS's by 0.18 and r²SCAN's by 0.28. Differences within a host missed by 0.14 eV, which is 90% of their mean size, though those over 0.2 eV had the right sign in 93% of pairs. The only three in oxides (Ga₂O₃ and ZnO) were all about 0.4 eV too shallow (34 to 71% of their depth). HSE06's gaps of GaN and AlN are 8% too narrow, and the other hybrids' 5 to 16% too wide. Oxides' gaps may be further off.", "relaxation_energies": "Missed. 20 were too large by 0.17 eV on average (53% of the measured mean), as an offset and not a factor, and the other hybrids' were larger still. In GaN about 0.07 eV of that comes from how the measured ones are defined. Changes within a host were good to 28%, and those over 0.1 eV had the right sign in 96% of pairs. Ten phonon energies were 37% too low, largely as they leave out the ions beyond the cell.", "light": "Missed. All 16 energies were too low, by 0.45 eV on average (17%; DD-r²SCAN's missed by 12% and HISS's by 11%) and by up to 1.3 in ZnO, though changes over 0.2 eV within a host all had the right sign. Ten widths in GaN were within 11% on average, but their order was unreliable.", "cross_sections": "Missed badly. 30 of 44 got a value. The 16 that release under three times their relaxation energy were off by a median factor of 10, and by up to 10⁵. The other 14 were off by a median factor of about 6,000, and by up to 10¹⁰ or more, nearly all too low, as were all 7 at attractive centres.", "barriers": "Missed. The cross-sections' own had a value for only 11, which missed by 0.02 eV on average, or as much as their size. Of the 16 classical barriers on the curves, 8 were under 0.1 eV, and the rest were 0.12 to 2.3 eV. So a high barrier or a small cross-section here doesn't show that the real capture is slow."}, "known_error": "A random sample, of 69 levels of 25 defects, was repeated in HSE06 in a cell about twice as large, at one k-point. In gaps over 2 eV the levels moved by 0.3% of the gap on average, the relaxation energies by 1.5% of their mean and the barriers by 5% of theirs. In narrower gaps those were 1.3%, 7% and 27%, the last mostly in a few cases. Cross-sections typically moved under twofold, but at worst by over 10⁵ (in Ge). By the later, fuller set of those repeats, about one in nine distances between the minima, and one in seven Huang–Rhys factors, moved by 10% or more. Searching 26 crossings in all coordinates changed their barriers by about 20% of their mean, and lowered 5 by over 0.1 eV. In a small cell, VASP's HSE06 repeated 172 sums of the two relaxation energies to 0.3% of their mean in the wider gaps, and to 0.5% in the narrower. In one more it ended in another electronic state, and was 55% higher. A barrier that rests on an extended curve is rough. Searching 61 defects again, with three times the random moves, found a lower state at 7 of their 183 stable charges (4%).", "definitions": "Q is the mass-weighted distance along the straight line from the higher charge's minimum (x = 0) to the lower's (x = 1). A charge's relaxation energy is its energy at the other's structure above its own minimum. Its phonon energy is from the cell's curvature along Q about that minimum, and its Huang–Rhys factor counts the phonons in its relaxation. A barrier on the curves is the least classical energy at which the two states meet, with the carrier at its band's edge. Tunnelling or a crossing off the line can make a real activation energy far lower, and a repulsive centre's field adds to it. Marcus's is (released − λ)²/4λ, for the mean relaxation energy λ, where the two are within twofold. A capture is inverted if it releases more than the final charge's relaxation energy. Light's energies are vertical ones, between the level and that band's edge. They're given where they lie in the gap and both charges keep the carrier on the defect, and don't show that it glows. A width is at half height, for a Gaussian. It takes one vibration along the line for all those in the cell, and so is narrower than they would give wherever soft and stiff ones both take part. A cross-section is for direct capture by many phonons alone, into one final structure, and is the coefficient over √(3kT/m), with the density-of-states mass. It leaves out capture through excited or hydrogen-like states, other vibrations, Auger capture and light, so a real one can be far larger. The carrier is taken to be in its band, though many oxides trap holes by themselves. A host's atom between the sites, with an empty site beside it, has sometimes just swung aside by about 1 Å, with its bonds whole. A small v is a vacancy.", "notes_with_values_in_HSE06_unless_they_name_another_method": ["Some of these results are doubtful; see the notes after them."], "band_gap_eV": {"HSE06": 3.02, "DD-r²SCAN": 4.08, "HISS": 4.04, "r²SCAN": 1.79}, "level_above_valence_band_eV": {"HSE06": 0.84, "DD-r²SCAN": 1.5, "HISS": 1.4, "r²SCAN": 0.12}, "distance_between_the_minima_u½Å": {"HSE06": 2.66, "DD-r²SCAN": 2.78, "HISS": 2.86, "r²SCAN": 1.14}, "longest_move_of_an_atom_Å": {"HSE06": 0.12, "DD-r²SCAN": 0.12, "HISS": 0.12, "r²SCAN": 0.05}, "part_of_each_relaxation_energy_from_ions_beyond_the_cell_eV": 0.26, "states": [{"charge": 0, "net_spin_μB": 1, "structure_in_HSE06": "One Ga lies on a 5-fold site of Zn, with 5 O at 1.88 to 2.06 Å. A 5-fold site of Zn is empty, 3.12 Å from the Ga.", "relaxation_is_a_rough_one_from_an_extended_curve_in": "r²SCAN", "relaxation_energy_eV": {"HSE06": 0.83, "DD-r²SCAN": 1.08, "HISS": 1.19, "r²SCAN": 0.34}, "phonon_energy_meV": {"HSE06": 28, "DD-r²SCAN": 30, "HISS": 30, "r²SCAN": 22}, "Huang_Rhys_factor": {"HSE06": 24.0, "DD-r²SCAN": 31.0, "HISS": 35.0, "r²SCAN": 7.5}}, {"charge": -1, "net_spin_μB": 0, "structure_in_HSE06": "One Ga lies on a 5-fold site of Zn, with 5 O at 1.88 to 2.03 Å. A 5-fold site of Zn is empty, 3.13 Å from the Ga.", "relaxation_energy_eV": {"HSE06": 1.12, "DD-r²SCAN": 1.23, "HISS": 1.32, "r²SCAN": 0.42}, "phonon_energy_meV": {"HSE06": 33, "DD-r²SCAN": 34, "HISS": 35, "r²SCAN": 33}, "Huang_Rhys_factor": {"HSE06": 30.0, "DD-r²SCAN": 32.0, "HISS": 34.0, "r²SCAN": 8.6}}], "electron_capture": {"reaction": "Ga_Zn–v_Zn(0) + e⁻ → Ga_Zn–v_Zn(-1)", "centre": "neutral", "energy_released_eV": {"HSE06": 2.18, "DD-r²SCAN": 2.58, "HISS": 2.65, "r²SCAN": 1.67}, "Marcus's_barrier_eV": {"HSE06": 0.37, "DD-r²SCAN": 0.44, "HISS": 0.38, "r²SCAN": 1.08}, "emitted_light_eV": {"HSE06": 1.05, "DD-r²SCAN": 1.35, "HISS": 1.33, "r²SCAN": 1.24}, "its_width_at_0_K_eV": {"HSE06": 0.51, "DD-r²SCAN": 0.52, "HISS": 0.54, "r²SCAN": 0.38}, "absorbed_light_that_frees_the_carrier_eV": {"HSE06": 3.01, "DD-r²SCAN": 3.66, "HISS": 3.84}, "direct_multiphonon_cross_section_at_300_K_cm²": {"HSE06": 7.5e-18, "DD-r²SCAN": 3.5e-19, "HISS": 6.6e-19, "r²SCAN": 1.3e-20}, "its_range_among_the_hybrids_in_decades": 1.3, "in_HSE06": {"coupling_eV_per_u½Å": 0.058, "coupling_taken_at": "Ga_Zn–v_Zn(0)", "Sommerfeld_factor_at_300_K": 1.0, "coefficient_at_300_K_cm³_per_s": 1.7e-10, "cross_section_cm²": {"150 K": 1.2e-18, "450 K": 2.8e-17}, "its_activation_energy_near_300_K_eV": 0.09}}, "hole_capture": {"reaction": "Ga_Zn–v_Zn(-1) + h⁺ → Ga_Zn–v_Zn(0)", "centre": "attractive", "energy_released_eV": {"HSE06": 0.84, "DD-r²SCAN": 1.5, "HISS": 1.4, "r²SCAN": 0.12}, "barrier_rests_on_an_extended_curve_in": "HSE06, DD-r²SCAN, HISS and r²SCAN", "barrier_on_the_curves_eV": {"HSE06": 0.0, "DD-r²SCAN": 0.06, "HISS": 0.01, "r²SCAN": 0.04}, "Marcus's_barrier_eV": {"HSE06": 0.0, "DD-r²SCAN": 0.03, "HISS": 0.0, "r²SCAN": 0.04}, "emitted_light_eV": {"DD-r²SCAN": 0.42, "HISS": 0.2}, "absorbed_light_that_frees_the_carrier_eV": {"HSE06": 1.96, "DD-r²SCAN": 2.73, "HISS": 2.71, "r²SCAN": 0.55}, "doubts_on_the_cross_section": "A value over 2.1e-14 cm² passes what s-wave scattering allows at 300 K, so it only shows that the capture is very fast.", "direct_multiphonon_cross_section_at_300_K_cm²": {"HSE06": 1e-13, "DD-r²SCAN": 2.7e-14, "HISS": 8.2e-14, "r²SCAN": 7.3e-15}, "its_range_among_the_hybrids_in_decades": 0.6, "in_HSE06": {"coupling_eV_per_u½Å": 0.014, "coupling_taken_at": "Ga_Zn–v_Zn(0)", "Sommerfeld_factor_at_300_K": 18.0, "coefficient_at_300_K_cm³_per_s": 8.1e-07, "cross_section_cm²": {"150 K": 2.3e-13, "450 K": 5.8e-14}, "its_activation_energy_near_300_K_eV": -0.03}}, "agreement_between_methods": {"the_level_lies": {"in the gap's lower half": "HSE06, DD-r²SCAN, HISS and r²SCAN"}, "the_lower_barrier_on_the_curves_is": {"the hole's": "HSE06, DD-r²SCAN, HISS and r²SCAN"}, "the_electron's_capture_is": {"inverted": "HSE06, DD-r²SCAN, HISS and r²SCAN"}, "the_hole's_capture_is": {"inverted": "HSE06, DD-r²SCAN and HISS", "not inverted": "r²SCAN"}, "range_of_λ_among_the_hybrids_as_percent_of_its_mean": 25}, "atoms_in_HSE06": {"orbital_that_takes_the_carrier": "By Löwdin's projections at x = 0.5 and one k-point, which can make like atoms differ, it has 69% on O5 (mostly p) and 7% on O9 (mostly p), and 3% on the half of the atoms that is furthest from the defect.", "bonds_and_near_distances_that_change_most_Å_from_0_to_-1": ["In3–O5 2.216 → 2.076", "In2–O5 2.217 → 2.086", "In1–O5 2.217 → 2.088", "O8–O5 3.198 → 3.297", "O7–O5 3.198 → 3.291", "O6–O5 3.204 → 3.281", "Zn2–O10 2.405 → 2.329", "Ga2–O11 2.241 → 2.176", "Zn1–O12 2.407 → 2.347"], "shortest_distances_between_a_vacancy's_neighbours_Å": ["O–O 2.86 → 2.86 (2.72 in the perfect crystal)", "O–O 2.86 → 2.86 (2.72 in the perfect crystal)", "O–O 2.93 → 2.93 (2.92 in the perfect crystal)", "O–O 3.20 → 3.28 (2.97 in the perfect crystal)", "O–O 3.20 → 3.29 (3.07 in the perfect crystal)", "O–O 3.20 → 3.30 (3.07 in the perfect crystal)"], "columns": "atom | place at x = 0, in Å from the defect's middle | move to x = 1, in Å | moments at x = 0 and 1, in μB | Bader charges likewise", "nearest_atoms": ["Ga1 | 0.82 0.47 -1.24 | 0.00 0.00 -0.01 | 0.00 0.00 | 2.01 2.01", "O1 | -0.80 -0.47 -1.23 | 0.00 0.00 -0.01 | 0.00 0.00 | -1.33 -1.34", "O2 | 2.47 -0.43 -1.13 | 0.01 0.00 -0.04 | 0.00 0.00 | -1.35 -1.36", "O3 | 0.88 2.36 -1.14 | 0.00 0.00 -0.02 | 0.00 0.00 | -1.35 -1.36", "O4 | 0.82 0.47 -3.23 | 0.00 0.00 -0.01 | 0.00 0.00 | -1.32 -1.32", "O5 | -0.78 -0.45 3.25 | 0.02 0.01 0.06 | 0.81 0.00 | -0.77 -1.26", "O6 | 1.01 0.59 0.81 | 0.03 0.01 -0.03 | 0.01 0.00 | -1.32 -1.32", "O7 | -2.59 0.48 0.78 | -0.03 0.00 -0.03 | 0.01 0.00 | -1.31 -1.31", "O8 | -0.88 -2.49 0.79 | 0.00 -0.03 -0.03 | 0.01 0.00 | -1.31 -1.31", "In1 | -2.53 0.52 4.20 | 0.09 -0.06 -0.04 | 0.01 0.00 | 1.98 1.97", "In2 | -0.82 -2.45 4.20 | 0.00 0.11 -0.04 | 0.01 0.00 | 1.98 1.97", "In3 | 0.89 0.52 4.34 | -0.07 -0.04 -0.03 | 0.01 0.00 | 1.98 1.97", "O9 | -2.44 -1.41 5.16 | -0.08 -0.04 0.06 | 0.06 0.00 | -1.28 -1.32", "Zn1 | -0.78 3.35 9.88 | -0.01 0.01 -0.01 | 0.00 0.00 | 1.35 1.35", "Ga2 | -2.44 0.50 9.82 | 0.00 0.00 -0.01 | 0.00 0.00 | 1.99 1.99", "O10 | 0.79 0.47 7.47 | 0.00 0.00 0.06 | 0.00 0.00 | -1.34 -1.35", "O11 | -2.42 0.50 7.58 | 0.01 0.00 0.05 | 0.00 0.00 | -1.33 -1.34", "O12 | -0.86 3.30 7.47 | 0.00 0.03 0.06 | 0.00 0.00 | -1.34 -1.34", "Zn2 | 0.87 0.51 9.87 | 0.00 0.00 -0.01 | 0.00 0.00 | 1.35 1.35"]}, "curves_in_HSE06": {"columns": "x | Q in u½Å | the cell's energy in eV above its own minimum, of Ga_Zn–v_Zn(0) | of Ga_Zn–v_Zn(-1). Brackets mark a point that the curve leaves out, as one charge's electrons are changing their state there or before it, and a dash one that wasn't obtained.", "points": ["-2.00 | -5.32 | 2.590 | 6.315", "-1.45 | -3.86 | 1.391 | 4.511", "-0.94 | -2.50 | 0.595 | 2.977", "-0.46 | -1.21 | 0.141 | 1.750", "0.00 | 0.00 | 0.000 | 0.860", "0.25 | 0.66 | 0.043 | 0.495", "0.50 | 1.33 | 0.167 | 0.225", "0.75 | 1.99 | 0.359 | 0.057", "1.00 | 2.66 | (0.573) | 0.000", "1.39 | 3.70 | (0.849) | 0.150", "1.78 | 4.73 | – | 0.614", "2.16 | 5.74 | – | 1.416", "2.55 | 6.77 | – | 2.619"]}, "host_crystal": {"primitive_cell_Å": ["6.6346 0.0248 0.0275", "-1.6479 2.8543 0.0000", "1.6985 0.9806 8.6074"], "supercell_matrix": [[-2, -3, 1], [0, 3, -1], [-1, -3, -1]], "nearest_image_Å": 13.2, "means_over_directions_in_r²SCAN": {"optical_permittivity": 4.05, "static_permittivity": 11.9, "mean_longitudinal_optical_phonon_meV": 70}, "masses_of_one_band_and_valley_in_HSE06": {"electron": {"density_of_states": 0.25, "harmonic_mean": 0.25}, "hole": {"density_of_states": 2.1, "harmonic_mean": 1.7}}}, "notes_on_the_results": {"notes_with_values_in_HSE06_unless_they_name_another_method": ["Ga_Zn–v_Zn(0) is never the lowest charge (a negative U), by at least 0.12 eV: +2 and -1 are equal at 0.96 eV from the valence band's edge.", "In HSE06 the carrier changes its orbital on the defect between the minima. The curves keep to one orbital, so barriers beyond that change are less sure."]}, "run_times": ["HSE06 relaxation and search for lower electronic states in our DFT code, 3 runs (167 atoms): 25 to 32 s each on one H100.", "HSE06 in our DFT code: both charges' relaxations, the points of both curves, and the searches for lower electronic states (167 atoms): 244 s on one H100.", "HSE06 relaxation of the perfect supercell, and band edges in the primitive cell, in our DFT code (168 atoms): 20 s on one H200.", "HSE06 electron–phonon couplings with the band edges in our DFT code (167 atoms): 155 s on one H100.", "DD-r²SCAN in our DFT code: both charges' relaxations, the points of both curves, and the searches for lower electronic states (167 atoms): 272 s on one H100.", "DD-r²SCAN relaxation of the perfect supercell, and band edges in the primitive cell, in our DFT code (168 atoms): 27 s on one H200.", "HISS in our DFT code: both charges' relaxations, the points of both curves, and the searches for lower electronic states (167 atoms): 271 s on one H100.", "HISS relaxation of the perfect supercell, and band edges in the primitive cell, in our DFT code (168 atoms): 41 s on one H200.", "r²SCAN in our DFT code: both charges' relaxations, the points of both curves, and the searches for lower electronic states (167 atoms): 992 s on 32 vCPUs (Intel Xeon 6975P-C).", "r²SCAN relaxation of the perfect supercell, and band edges in the primitive cell, in our DFT code (168 atoms): 18 s on 32 vCPUs (AMD EPYC)."]}